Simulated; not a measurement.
{"formula": "Sr2Nb2O7", "space_group": "C2/m", "property": "phonon spectrum", "method": {"name": "harmonic phonons by finite displacements in r²SCAN", "program": "The DFT code for the forces and phonopy 4.13 for the interpolation, with our own scripts for the force constants and sums", "known_error": "In our tests of r²SCAN on insulators without moments, the highest optical frequency at Γ, without any longitudinal shift, was typically 1.3% from the measured one (91 crystals) and the entropy at 298 K 1.2% (62), with nine in ten within about 6 and 4%, but one soft polar mode was 30% too low."}, "notes": ["The force constants are from frozen waves at 6 distinct wavevectors, on a superlattice that is at least 11 Å across. One further wave was calculated apart, and the interpolation doesn't use it.", "The LO–TO splitting is from Born charges and ε∞ found by perturbation theory with r²SCAN.", "The optical frequencies at Γ are without the shift of the longitudinal modes.", "The sums over the modes are given whether or not the crystal survives to each temperature, and leave out anharmonicity and thermal expansion.", "An instability between the calculated wavevectors could be missed, as could a weak one to a uniform strain.", "The Debye temperature is that of a Debye spectrum with the same mean frequency, and can lie far from the usual one, which rests on the sound waves.", "Wavevectors q are in the reciprocal axes of the conventional cell. After ≡ comes the shortest equivalent one.", "The remaining notes are on the crystal's structure and ground state.", "In a wide-gap oxide of Ti, V, Nb, Ta, Mo or W, the gap in r²SCAN is typically 0 to 15% below the measured edge of absorption, by our tests."], "caution": "Some of these results are doubtful; see the notes after them.", "structure": {"cell": {"a": 6.992, "b": 10.256, "c": 5.599, "beta": 102.14}, "sites": [["Sr", "4g", 0, 0.3119, 0], ["Nb", "4i", 0.2475, 0, 0.3981], ["O", "2c", 0, 0, 0.5], ["O", "4i", 0.4282, 0, 0.7006], ["O", "8j", 0.2292, 0.1498, 0.2164]], "relaxed_in": "r²SCAN", "starting_structure": "a calculated one from the Alexandria database"}, "values": {"has_imaginary_modes": false, "highest_frequency_cm-1": 904, "optical_frequencies_at_gamma_cm-1": [87, 102, 111, 133, 135, 140, 158, 165, 191, 196, 226, 241, 242, 250, 274, 289, 296, 339, 340, 352, 373, 430, 437, 618, 690, 697, 727, 749, 840, 868], "highest_longitudinal_frequency_at_gamma_cm-1": 898, "frequencies_at_zone_boundary_cm-1": {"q = (1/2, 1/2, 1/2)": [18, 66, 68, 86, 110, 119, 125, 130, 154, 158, 171, 188, 208, 208, 229, 260, 276, 280, 301, 308, 330, 337, 386, 398, 404, 415, 659, 707, 717, 754, 786, 838, 889], "q = (1, 0, 1/2) ≡ (0, 1, 1/2)": [34, 70, 71, 89, 99, 103, 117, 121, 147, 149, 184, 188, 208, 220, 227, 241, 250, 271, 312, 322, 324, 351, 367, 393, 399, 437, 644, 673, 721, 738, 813, 843, 871], "q = (1/2, 1/2, 0)": [35, 39, 77, 85, 106, 117, 120, 133, 144, 163, 174, 180, 199, 216, 248, 271, 276, 284, 298, 310, 311, 350, 378, 386, 415, 430, 682, 691, 695, 772, 796, 834, 899], "q = (1, 0, 0) ≡ (0, 1, 0)": [57, 93, 97, 99, 104, 118, 123, 126, 148, 173, 179, 180, 211, 214, 221, 237, 241, 290, 292, 293, 353, 354, 356, 376, 400, 436, 617, 711, 713, 720, 846, 847, 869], "q = (0, 0, 1/2)": [64, 74, 79, 96, 96, 107, 135, 137, 154, 159, 171, 201, 204, 210, 219, 239, 241, 282, 283, 298, 344, 347, 381, 396, 396, 430, 625, 675, 737, 738, 837, 839, 872]}, "dispersion_cm-1": {"(ζ, 0, 0)": {"ζ = 0": [0, 0, 0, 87, 111, 129, 133, 135, 158, 162, 165, 196, 198, 226, 241, 242, 262, 289, 296, 312, 339, 340, 352, 418, 430, 437, 690, 696, 727, 749, 768, 840, 898], "ζ = 1/2*": [29, 65, 76, 78, 104, 110, 122, 137, 138, 145, 181, 185, 200, 215, 251, 269, 275, 287, 299, 308, 315, 349, 373, 401, 416, 422, 676, 690, 725, 752, 795, 835, 900], "ζ = 1": [57, 93, 97, 99, 104, 118, 123, 126, 148, 173, 179, 180, 211, 214, 221, 237, 241, 290, 292, 293, 353, 354, 356, 376, 400, 436, 617, 711, 713, 720, 846, 847, 869]}, "(0, ζ, 0)": {"ζ = 0": [0, 0, 0, 87, 102, 111, 133, 140, 144, 165, 166, 191, 196, 241, 242, 246, 250, 274, 289, 296, 339, 345, 352, 373, 430, 438, 617, 690, 697, 749, 840, 864, 868], "ζ = 1/2*": [27, 53, 72, 91, 110, 121, 128, 133, 153, 162, 171, 184, 201, 229, 235, 241, 244, 279, 291, 297, 343, 350, 354, 374, 419, 435, 617, 700, 701, 739, 841, 858, 868], "ζ = 1": [57, 93, 97, 99, 104, 118, 123, 126, 148, 173, 179, 180, 211, 214, 221, 237, 241, 290, 292, 293, 353, 354, 356, 376, 400, 436, 617, 711, 713, 720, 846, 847, 869]}, "(0, 0, ζ)": {"ζ = 0": [0, 0, 0, 87, 103, 111, 133, 135, 143, 158, 165, 196, 226, 236, 241, 242, 251, 275, 289, 296, 339, 340, 352, 374, 430, 437, 618, 690, 727, 749, 840, 840, 869], "ζ = 1/4*": [42, 47, 69, 78, 105, 110, 132, 136, 150, 151, 183, 185, 219, 222, 233, 240, 246, 278, 287, 297, 342, 344, 365, 377, 426, 430, 621, 683, 730, 746, 838, 840, 871], "ζ = 1/2": [64, 74, 79, 96, 96, 107, 135, 137, 154, 159, 171, 201, 204, 210, 219, 239, 241, 282, 283, 298, 344, 347, 381, 396, 396, 430, 625, 675, 737, 738, 837, 839, 872]}}, "density_of_states": {"bin_width_cm-1": 50, "percent_of_modes": [3, 9, 14, 10, 10, 10, 9, 6, 6, 0, 0, 0, 1, 4, 5, 2, 5, 3, 0]}, "mean_frequency_cm-1": 336, "mean_frequency_by_element_cm-1": {"Sr": 147, "Nb": 267, "O": 409}, "debye_temperature_of_the_mean_frequency_K": 644, "widest_gap_cm-1": 179, "branch_groups": [{"branches": 26, "range_cm-1": [0, 438], "kinetic_energy_percent": {"O": 58, "Sr": 23, "Nb": 19}}, {"branches": 7, "range_cm-1": [617, 904], "kinetic_energy_percent": {"O": 86, "Nb": 14}}], "zero_point_energy_meV_per_atom": 62.4, "vibrational_free_energy_meV_per_atom": {"50 K": 62, "100 K": 59, "200 K": 47, "298 K": 27, "600 K": -73, "1000 K": -260}, "vibrational_entropy_J_per_K_mol_atoms": {"50 K": 2.5, "100 K": 7.3, "200 K": 16.4, "298 K": 23.6, "600 K": 38.6, "1000 K": 50.8}, "isochoric_heat_capacity_J_per_K_mol_atoms": {"50 K": 4.4, "100 K": 9.9, "200 K": 16.3, "298 K": 19.5, "600 K": 23.1, "1000 K": 24.2}, "isochoric_specific_heat_at_298_K_J_per_g_K": 0.453, "mean_on_site_force_constant_N_per_m": {"Sr": 135, "Nb": 676, "O": 216}, "rms_displacement_along_one_axis_at_298_K_Å": null, "rms_displacement_along_one_axis_at_0_K_Å": null, "rms_displacement_by_axis_at_298_K_Å": null}, "measured": ["Measured on Sr2Nb2O7 (Cmc21): heat capacity 216.6 J/(mol K) (298.15 K).", "Measured on Sr2Nb2O7 (Cmc21): heat capacity 216.6 J/(mol K), or 19.69 J/(K·mol of atoms) (298.15 K).", "Measured on Sr2Nb2O7 (Cmc21): highest zone-centre phonon 864.9 cm⁻¹ (300 K, Raman scattering).", "Measured on Sr2Nb2O7 (Cmc21): standard entropy 232.37 J/(mol K) (298.15 K, low-temperature heat capacity).", "Measured on Sr2Nb2O7 (Cmc21): standard entropy 238.5 J/(mol K) (298.15 K, low-temperature heat capacity).", "Measured on Sr2Nb2O7 (Cmc21): standard entropy 238.5 J/(mol K), or 21.68 J/(K·mol of atoms) (298.15 K, low-temperature heat capacity)."], "ground_state": {"method": "r²SCAN", "program": "dft", "energy_above_hull_meV_per_atom": 75, "magnetic_order": "none"}, "notes_on_the_results": {"notes": ["No mode is imaginary at the wavevectors that were calculated. Between them the interpolation dips to 17i cm⁻¹ in a few modes, which is probably its own error. Calculated directly at q = (1/8, 3/8, 1/8), where it gave 14i, the lowest mode is 27 cm⁻¹. At its other dips, calculated directly, the lowest mode is 12 cm⁻¹ at q = (1/2, 0, 3/8).", "The zone's boundary is listed only where a wave doubles the cell. The softest mode there has 71% of its kinetic energy on Nb and 20% on O, and moves the atoms mostly along a. O moves furthest.", "The displacements are unsettled and may be far off, and the sums at 50 to 200 K are less sure than the rest, since they rest on the longest waves, which the interpolation makes too soft.", "The dispersion's lines are in the reciprocal axes of the conventional cell, and run from Γ up to the wave that doubles the primitive cell. A point with * is interpolated, which is least sure for the lowest branches, and can make a real mode imaginary. At ζ = 0 the longitudinal modes have their shift for that direction. Here the interpolation may well make the lowest modes too soft.", "The remaining notes are on the crystal's structure and ground state.", "The crystal lies 75 meV per atom above another structure of this formula, a measured one (COD 2106522) in space group Cmc2_1."]}, "run_times": {"this_property": ["r²SCAN single point, 92 runs: from 10 s (11 atoms, 4×4×4 k-mesh) to 35 s (22 atoms, 32 k-points) on 4 vCPUs (AMD EPYC), summing to 39 min.", "r²SCAN single point, 27 runs (88 atoms, 9 k-points): 22 to 51 s each on 16 vCPUs (AMD EPYC), summing to 18 min.", "r²SCAN DFPT permittivity and Born charges with their ground state (11 atoms, 48 k-points, further k-points of its own for the field's response): 7 s on 16 vCPUs (AMD EPYC).", "phonopy, phonon spectrum and thermal properties from given force constants (11 atoms): 3 s on 4 vCPUs (AMD EPYC).", "phonopy, phonon density of states from given force constants (11 atoms): 2 s on 4 vCPUs (AMD EPYC).", "phonopy, phonon dispersion from given force constants (11 atoms): 2 s on 4 vCPUs (AMD EPYC).", "Together these used 7.4 vCPU-hours."]}}